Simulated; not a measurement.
{"material": "amorphous Ta₂Zr₂O₉ on InAlAs₂", "family": "amorphous insulators on silicon, germanium and other cubic channels", "design": {"channel": "InAlAs2", "host": "Ta", "guest": "Zr", "share": 0.5, "nitrogen": 0}, "what": "one cell of amorphous Ta₂Zr₂O₉", "formula": "Ta16Zr16O72", "method": "Quenched from the melt with the learned potential PET-MAD, which also gave the vibrations, and relaxed with its cell in r²SCAN (our DFT code). The gap with vibrations is from one snapshot, so its difference from the gap at rest is noisy. A gap is at Γ. It passes over one filled level for every 20 anions, and up to as many empty ones that are spread over fewer than ten atoms. The optical permittivity is from r²SCAN in VASP.", "check_against_measurements": {"summary": "This method failed its check, against internal photoemission from one group on 12 channels and photoemission from seven groups on silicon. Between channels, a change in the insulator's conduction edge over the channel's valence edge was 0.68 eV off (root mean square), where 0.5 was allowed and predicting no change gives 0.70. A change of insulator was 0.69 eV off for electrons, against 0.64, and 0.87 for holes, against 0.92. Without silica, both were about twice as far off as predicting no change. Against internal photoemission, the conduction edges of insulators other than silica lay 0.5 eV too low on silicon, on average, and 0.5 eV too high on germanium. Barriers for holes were 0.7 eV too high on average, and Al₂O₃'s and HfO₂'s on silicon 0.9 to 2.3 eV too high. Nine of the alloy channels weren't compared, SiGe among them. The channel's gap, which the barrier for electrons subtracts, is unchecked, as are the density, the permittivity and the bonds.", "properties": {}}, "caveats": ["By our own rule, a cell is partly crystallised if its cations' strongest Bragg peak is over half a perfect crystal's. Glassy ones have 0.15 to 0.4 of it, and some lie between.", "The hybrid's gaps of these glasses can miss those of real films by about 2 eV either way. Silica's is 9.9 eV against a measured 8.9 (Afanas'ev and Stesmans, 2000)."], "quench_ps": 13.8, "partly_crystallised": false, "density_g_cm3": 6.001, "optical_permittivity_zz": 3.851, "gap_ev": {"r2scan": 4.069, "hse06": 5.139, "dielectric_dependent_pbe0": 5.997, "dielectric_dependent_pbe0_with_vibrations": 5.398}, "cations": {"Ta": {"anions_around": 5.625, "median_bond_angstrom": 1.968}, "Zr": {"anions_around": 6.125, "median_bond_angstrom": 2.122}}, "largest_force_left_ev_angstrom": 0.042, "structure_from_learned_potential": {"lattice_angstrom": [[11.621, 0.0, 0.0], [0.0, 11.621, 0.0], [0.0, 0.0, 11.621]], "sites_fractional": [["Ta", 0.0486, 0.5828, 0.488], ["Ta", 0.9157, 0.1675, 0.3931], ["O", 0.4554, 0.0082, 0.5686], ["O", 0.8842, 0.9792, 0.602], ["O", 0.183, 0.9639, 0.6254], ["O", 0.7048, 0.5701, 0.5983], ["O", 0.4028, 0.7999, 0.1655], ["Zr", 0.0143, 0.8535, 0.1315], ["O", 0.0381, 0.7047, 0.0518], ["O", 0.3071, 0.1726, 0.9618], ["Ta", 0.5137, 0.9107, 0.1283], ["O", 0.8114, 0.206, 0.2744], ["O", 0.1892, 0.8196, 0.4477], ["Zr", 0.4449, 0.6622, 0.0509], ["Ta", 0.1881, 0.8013, 0.609], ["Ta", 0.2194, 0.2807, 0.8734], ["O", 0.6795, 0.1228, 0.7281], ["O", 0.2939, 0.6212, 0.1777], ["O", 0.9274, 0.7573, 0.2514], ["O", 0.0948, 0.3767, 0.77], ["O", 0.5763, 0.5814, 0.951], ["Ta", 0.2961, 0.5192, 0.5018], ["Zr", 0.8398, 0.1353, 0.6616], ["O", 0.0295, 0.2688, 0.3406], ["Zr", 0.5192, 0.4022, 0.9413], ["O", 0.9984, 0.0135, 0.0603], ["O", 0.1334, 0.4314, 0.5059], ["Zr", 0.9257, 0.8797, 0.4744], ["O", 0.6366, 0.2984, 0.1981], ["O", 0.3942, 0.016, 0.0769], ["O", 0.705, 0.4083, 0.0056], ["O", 0.1823, 0.5586, 0.9606], ["O", 0.0146, 0.7375, 0.5512], ["O", 0.1592, 0.8773, 0.9954], ["Zr", 0.1304, 0.2879, 0.6015], ["O", 0.7568, 0.746, 0.8895], ["Zr", 0.9412, 0.576, 0.1818], ["Zr", 0.4633, 0.0923, 0.9239], ["O", 0.9547, 0.5703, 0.3656], ["O", 0.855, 0.4249, 0.201], ["O", 0.4045, 0.8382, 0.3769], ["O", 0.1642, 0.7934, 0.7753], ["Zr", 0.0924, 0.2873, 0.1816], ["Zr", 0.7524, 0.5798, 0.9637], ["O", 0.1619, 0.1316, 0.1752], ["O", 0.5831, 0.3943, 0.7779], ["O", 0.9301, 0.5045, 0.0062], ["Zr", 0.7435, 0.785, 0.2462], ["O", 0.1013, 0.1497, 0.9293], ["O", 0.5927, 0.7662, 0.5324], ["O", 0.2187, 0.1969, 0.7266], ["O", 0.7855, 0.642, 0.1191], ["O", 0.7849, 0.835, 0.4077], ["Ta", 0.5864, 0.2527, 0.7008], ["O", 0.2034, 0.6204, 0.6008], ["Ta", 0.8059, 0.4704, 0.6644], ["Zr", 0.3219, 0.0542, 0.6774], ["O", 0.1353, 0.3671, 0.9916], ["O", 0.159, 0.8618, 0.2217], ["O", 0.3422, 0.406, 0.3783], ["Zr", 0.6046, 0.5962, 0.4537], ["O", 0.5918, 0.7794, 0.0629], ["O", 0.9184, 0.1831, 0.8056], ["Ta", 0.1651, 0.7309, 0.9217], ["O", 0.4845, 0.2053, 0.3549], ["O", 0.7734, 0.1769, 0.4833], ["O", 0.0944, 0.483, 0.1822], ["O", 0.4314, 0.6025, 0.4769], ["O", 0.263, 0.3397, 0.1708], ["Ta", 0.3884, 0.2787, 0.4614], ["Zr", 0.2653, 0.7594, 0.2992], ["Zr", 0.1984, 0.048, 0.0382], ["O", 0.6402, 0.6637, 0.3057], ["O", 0.3386, 0.3914, 0.595], ["O", 0.9621, 0.0162, 0.3677], ["O", 0.3475, 0.3735, 0.8691], ["O", 0.8402, 0.9849, 0.8908], ["O", 0.3582, 0.9883, 0.8241], ["O", 0.3308, 0.7167, 0.9414], ["O", 0.6381, 0.4283, 0.4111], ["O", 0.2589, 0.1931, 0.5077], ["O", 0.9538, 0.254, 0.0776], ["Ta", 0.04, 0.4898, 0.8895], ["Ta", 0.7386, 0.8865, 0.9606], ["Ta", 0.7761, 0.307, 0.1188], ["O", 0.9844, 0.2073, 0.5582], ["O", 0.9447, 0.4957, 0.5916], ["O", 0.5402, 0.2369, 0.9641], ["O", 0.191, 0.6044, 0.3852], ["O", 0.7777, 0.17, 0.0172], ["O", 0.8426, 0.5068, 0.8148], ["O", 0.5383, 0.2735, 0.5488], ["Ta", 0.463, 0.8531, 0.522], ["Ta", 0.9266, 0.1272, 0.9607], ["O", 0.0422, 0.6331, 0.829], ["O", 0.5935, 0.9755, 0.9786], ["Ta", 0.2435, 0.4819, 0.1055], ["O", 0.7611, 0.3162, 0.6564], ["Zr", 0.6491, 0.2668, 0.3673], ["O", 0.8153, 0.877, 0.0993], ["O", 0.4098, 0.4876, 0.0562], ["O", 0.3533, 0.7962, 0.6251], ["O", 0.6201, 0.9269, 0.2436], ["O", 0.4534, 0.1765, 0.7525]]}, "structure_after_r2scan": {"lattice_angstrom": [[11.224, 0.204, 0.001], [0.204, 11.846, -0.373], [0.001, -0.373, 11.476]], "sites_fractional": [["Ta", 0.0189, 0.5781, 0.5222], ["Ta", 0.9359, 0.1562, 0.3905], ["O", 0.4435, 0.9935, 0.5474], ["O", 0.9203, 0.982, 0.5774], ["O", 0.177, 0.9534, 0.6158], ["O", 0.6717, 0.5864, 0.6557], ["O", 0.3941, 0.8122, 0.1535], ["Zr", 0.0139, 0.874, 0.1408], ["O", 0.035, 0.7172, 0.0585], ["O", 0.3106, 0.1695, 0.9486], ["Ta", 0.5079, 0.9167, 0.1215], ["O", 0.8203, 0.2183, 0.2842], ["O", 0.149, 0.8016, 0.4346], ["Zr", 0.4378, 0.6722, 0.034], ["Ta", 0.1716, 0.7943, 0.6082], ["Ta", 0.2033, 0.2741, 0.875], ["O", 0.6794, 0.1003, 0.7147], ["O", 0.2818, 0.6373, 0.1362], ["O", 0.936, 0.7714, 0.2637], ["O", 0.0957, 0.3805, 0.7566], ["O", 0.5757, 0.5806, 0.9342], ["Ta", 0.2939, 0.5102, 0.4779], ["Zr", 0.8489, 0.1224, 0.6544], ["O", 0.0442, 0.2622, 0.3443], ["Zr", 0.5337, 0.4101, 0.942], ["O", 0.999, 0.0286, 0.0709], ["O", 0.1184, 0.438, 0.4923], ["Zr", 0.9527, 0.8677, 0.4468], ["O", 0.6499, 0.3455, 0.2458], ["O", 0.391, 0.0244, 0.068], ["O", 0.6993, 0.4146, 0.0265], ["O", 0.1696, 0.5601, 0.9409], ["O", 0.9975, 0.7403, 0.5741], ["O", 0.1513, 0.8806, 0.9929], ["Zr", 0.1407, 0.2979, 0.5915], ["O", 0.7756, 0.7384, 0.896], ["Zr", 0.953, 0.5942, 0.186], ["Zr", 0.4638, 0.0858, 0.9013], ["O", 0.9651, 0.5885, 0.3753], ["O", 0.8864, 0.4322, 0.2091], ["O", 0.4085, 0.7943, 0.3733], ["O", 0.1459, 0.7935, 0.7706], ["Zr", 0.0885, 0.3171, 0.1874], ["Zr", 0.7553, 0.5866, 0.9676], ["O", 0.1688, 0.1586, 0.1704], ["O", 0.6028, 0.4043, 0.7726], ["O", 0.9275, 0.5221, 0.0108], ["Zr", 0.7359, 0.7865, 0.2646], ["O", 0.0984, 0.154, 0.9316], ["O", 0.5985, 0.7638, 0.5495], ["O", 0.2032, 0.1939, 0.7225], ["O", 0.7814, 0.6488, 0.132], ["O", 0.7849, 0.8457, 0.4186], ["Ta", 0.5926, 0.2395, 0.7213], ["O", 0.1876, 0.616, 0.5837], ["Ta", 0.7575, 0.4541, 0.6696], ["Zr", 0.3121, 0.0537, 0.6596], ["O", 0.1087, 0.375, 0.978], ["O", 0.1658, 0.8814, 0.2224], ["O", 0.3427, 0.376, 0.3747], ["Zr", 0.6195, 0.5954, 0.4837], ["O", 0.5866, 0.7865, 0.0418], ["O", 0.9081, 0.1732, 0.8136], ["Ta", 0.1503, 0.7312, 0.9182], ["O", 0.5115, 0.198, 0.3619], ["O", 0.7837, 0.1558, 0.478], ["O", 0.1086, 0.5002, 0.1717], ["O", 0.4486, 0.5631, 0.4988], ["O", 0.2649, 0.3487, 0.1467], ["Ta", 0.3957, 0.2613, 0.4687], ["Zr", 0.2604, 0.7539, 0.2844], ["Zr", 0.1987, 0.0556, 0.0429], ["O", 0.6584, 0.6578, 0.3335], ["O", 0.3132, 0.3747, 0.59], ["O", 0.9726, 0.0065, 0.3369], ["O", 0.3306, 0.3803, 0.9105], ["O", 0.8425, 0.9813, 0.9039], ["O", 0.3741, 0.9799, 0.8008], ["O", 0.3229, 0.713, 0.917], ["O", 0.6994, 0.4293, 0.4906], ["O", 0.2675, 0.1709, 0.5063], ["O", 0.9527, 0.2596, 0.0847], ["Ta", 0.0192, 0.495, 0.8722], ["Ta", 0.7426, 0.8814, 0.9657], ["Ta", 0.7814, 0.3228, 0.1438], ["O", 0.9929, 0.2033, 0.5534], ["O", 0.9066, 0.4999, 0.6019], ["O", 0.5597, 0.238, 0.897], ["O", 0.247, 0.5971, 0.3584], ["O", 0.7659, 0.1831, 0.0372], ["O", 0.8403, 0.4835, 0.8177], ["O", 0.5415, 0.2782, 0.5633], ["Ta", 0.4582, 0.8371, 0.521], ["Ta", 0.9158, 0.1308, 0.9697], ["O", 0.0203, 0.6389, 0.8234], ["O", 0.5962, 0.981, 0.9781], ["Ta", 0.2546, 0.4786, 0.0686], ["O", 0.7582, 0.2894, 0.6639], ["Zr", 0.6689, 0.2718, 0.3994], ["O", 0.8095, 0.8816, 0.1117], ["O", 0.4316, 0.4999, 0.0681], ["O", 0.3441, 0.7777, 0.6144], ["O", 0.6032, 0.9211, 0.2514], ["O", 0.4408, 0.1687, 0.729]]}, "run_times": ["r²SCAN and HSE06 on the channel's crystal in our DFT code (8 atoms): 322 s on 16 vCPUs (Intel Xeon).", "melt, quench and vibrations of the glass with PET-MAD, 6 runs (104 atoms): 978 to 2,252 s each on 4 vCPUs (AMD EPYC, Intel Xeon).", "r²SCAN relaxation of the glass in our DFT code, 6 runs (104 atoms): 138 to 628 s each on 16 vCPUs (AMD EPYC, Intel Xeon).", "levels of the glass in our DFT code, once with HSE06 and twice with dielectric-dependent PBE0, 6 runs (104 atoms): 210 to 450 s each on 16 vCPUs (AMD EPYC).", "melt and quench of the insulator on the channel with PET-MAD, 10 runs (230 atoms): 638 to 1,238 s each on 16 vCPUs (AMD EPYC, Intel Xeon).", "r²SCAN relaxation of the stack in our DFT code, 10 runs (230 atoms): 170 to 600 s each on 16 vCPUs (AMD EPYC, Intel Xeon)."]}